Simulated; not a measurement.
{"series": "Wet etching by water, with 1 further water molecule: Si–SiH₃, with OH or SiH₃ on the centre", "what_changes": "the number of SiH₃ groups on the centre", "about": "These values are gathered from the members' own records, and the series may have further members that aren't given here. A pair of members is compared in the methods that have both. The methods disagree on it if two put it in opposite orders, each by more than any stated margin, and it's otherwise too close to tell if one is within that margin. Signs are counted likewise. A percentage is null where the mean size is within the margin. Agreement between methods doesn't show that they're right.", "quantities": [{"quantity": "the free-energy barrier at 25 °C, in kJ/mol, as the largest rise from the separate reactants, their complex or an intermediate", "methods_and_checks": ["Each cluster is a free molecule, whose name gives the bond that breaks after a dash, or as atoms 1 and 2 of its SMILES, and one step's rate isn't a film's etch rate. The functionals' values are def2-TZVPD single points by PySCF 2.15.1, in SMD water unless another continuum is named, on B3LYP-D4's structures, which a learned potential proposed, and with B3LYP-D4's vibrations. Any CCSD(T) is Psi4 1.11's DLPNO, with MP2's correction to the basis limit and ωB97M-V's solvation. The separate reactants are the cluster alone, and the etchant with its waters, each at 1 mol/L but for water, which is pure. Every method's barrier is along the path whose top is the lowest found by ωB97M-V, though it may start from a minimum beside that path, and every method's highest free energy is on that same path, which needn't be the lowest by the other methods. These calculations missed their check against measurements. ωB97M-V's barriers are 13 kJ/mol (17%) off on average for molecules in water, and order 49 of 53 clearly different pairs rightly, but its differences are about as far off as the measured ones are large. Against films' etch rates it's 27 kJ/mol (30%) off for Si, Ge and their compounds, and 44 (54%) too low for metals' oxides. It orders only 24 of 35 clear pairs of films rightly, and wrongly makes nitride faster than silica in dilute HF, and Ge slower than Si in H₂O₂."], "members": [{"member": "Si(OH)₃–SiH₃", "note": "Associative.", "ωB97M-V": 112.5, "PBE0-D3(BJ)": 113.2, "r²SCAN-D4": 107.4, "LC-ωPBE-D3(BJ)": 129.5, "CCSD(T)": 128.6, "ωB97M-V in C-PCM": 123.6}, {"member": "Si(SiH₃)(OH)₂–SiH₃", "note": "Associative.", "ωB97M-V": 111.6, "PBE0-D3(BJ)": 110.9, "r²SCAN-D4": 106.7, "LC-ωPBE-D3(BJ)": 125.6, "CCSD(T)": 126.3, "ωB97M-V in C-PCM": 115.9}, {"member": "Si(SiH₃)₂(OH)–SiH₃", "note": "Direct.", "ωB97M-V": 130.4, "PBE0-D3(BJ)": 129.6, "r²SCAN-D4": 126.5, "LC-ωPBE-D3(BJ)": 143.9, "CCSD(T)": 145.7, "ωB97M-V in C-PCM": 133.8}], "agreement": {"margin": 4.0, "all methods": {"on_each_member's_sign": {"agree": 3, "disagree": 0}, "on_each_pair's_order": {"agree": 2, "disagree": 0, "too_close_to_tell": 1}}, "PBE0-D3(BJ) against ωB97M-V": {"on_each_member's_sign": {"agree": 3, "disagree": 0}, "on_each_pair's_order": {"agree": 2, "disagree": 0, "too_close_to_tell": 1}, "mean_difference": -0.267, "mean_absolute_difference_as_percent_of_the_mean_size": 0.6, "mean_absolute_difference_in_changes_between_members_as_percent_of_their_mean_size": 8.0}, "r²SCAN-D4 against ωB97M-V": {"on_each_member's_sign": {"agree": 3, "disagree": 0}, "on_each_pair's_order": {"agree": 2, "disagree": 0, "too_close_to_tell": 1}, "mean_difference": -4.63, "mean_absolute_difference_as_percent_of_the_mean_size": 3.9, "mean_absolute_difference_in_changes_between_members_as_percent_of_their_mean_size": 6.4}, "LC-ωPBE-D3(BJ) against ωB97M-V": {"on_each_member's_sign": {"agree": 3, "disagree": 0}, "on_each_pair's_order": {"agree": 2, "disagree": 0, "too_close_to_tell": 1}, "mean_difference": 14.8, "mean_absolute_difference_as_percent_of_the_mean_size": 12.6, "mean_absolute_difference_in_changes_between_members_as_percent_of_their_mean_size": 18.6}, "CCSD(T) against ωB97M-V": {"on_each_member's_sign": {"agree": 3, "disagree": 0}, "on_each_pair's_order": {"agree": 2, "disagree": 0, "too_close_to_tell": 1}, "mean_difference": 15.4, "mean_absolute_difference_as_percent_of_the_mean_size": 13.0, "mean_absolute_difference_in_changes_between_members_as_percent_of_their_mean_size": 7.4}, "ωB97M-V in C-PCM against ωB97M-V": {"on_each_member's_sign": {"agree": 3, "disagree": 0}, "on_each_pair's_order": {"agree": 2, "disagree": 0, "too_close_to_tell": 1}, "mean_difference": 6.27, "mean_absolute_difference_as_percent_of_the_mean_size": 5.3, "mean_absolute_difference_in_changes_between_members_as_percent_of_their_mean_size": 41.0}}}, {"quantity": "the path's highest free energy above the separate reactants at 25 °C, in kJ/mol", "methods_and_checks": ["Each cluster is a free molecule, whose name gives the bond that breaks after a dash, or as atoms 1 and 2 of its SMILES, and one step's rate isn't a film's etch rate. The functionals' values are def2-TZVPD single points by PySCF 2.15.1, in SMD water unless another continuum is named, on B3LYP-D4's structures, which a learned potential proposed, and with B3LYP-D4's vibrations. Any CCSD(T) is Psi4 1.11's DLPNO, with MP2's correction to the basis limit and ωB97M-V's solvation. The separate reactants are the cluster alone, and the etchant with its waters, each at 1 mol/L but for water, which is pure. Every method's barrier is along the path whose top is the lowest found by ωB97M-V, though it may start from a minimum beside that path, and every method's highest free energy is on that same path, which needn't be the lowest by the other methods. These calculations missed their check against measurements. ωB97M-V's barriers are 13 kJ/mol (17%) off on average for molecules in water, and order 49 of 53 clearly different pairs rightly, but its differences are about as far off as the measured ones are large. Against films' etch rates it's 27 kJ/mol (30%) off for Si, Ge and their compounds, and 44 (54%) too low for metals' oxides. It orders only 24 of 35 clear pairs of films rightly, and wrongly makes nitride faster than silica in dilute HF, and Ge slower than Si in H₂O₂."], "members": [{"member": "Si(OH)₃–SiH₃", "ωB97M-V": 112.5, "PBE0-D3(BJ)": 113.2, "r²SCAN-D4": 107.4, "LC-ωPBE-D3(BJ)": 129.5, "CCSD(T)": 128.6, "ωB97M-V in C-PCM": 123.6}, {"member": "Si(SiH₃)(OH)₂–SiH₃", "ωB97M-V": 111.6, "PBE0-D3(BJ)": 110.9, "r²SCAN-D4": 106.7, "LC-ωPBE-D3(BJ)": 125.6, "CCSD(T)": 126.3, "ωB97M-V in C-PCM": 115.9}, {"member": "Si(SiH₃)₂(OH)–SiH₃", "ωB97M-V": 130.4, "PBE0-D3(BJ)": 129.6, "r²SCAN-D4": 126.5, "LC-ωPBE-D3(BJ)": 143.9, "CCSD(T)": 145.7, "ωB97M-V in C-PCM": 133.8}], "agreement": {"margin": 4.0, "all methods": {"on_each_member's_sign": {"agree": 3, "disagree": 0}, "on_each_pair's_order": {"agree": 2, "disagree": 0, "too_close_to_tell": 1}}, "PBE0-D3(BJ) against ωB97M-V": {"on_each_member's_sign": {"agree": 3, "disagree": 0}, "on_each_pair's_order": {"agree": 2, "disagree": 0, "too_close_to_tell": 1}, "mean_difference": -0.267, "mean_absolute_difference_as_percent_of_the_mean_size": 0.6, "mean_absolute_difference_in_changes_between_members_as_percent_of_their_mean_size": 8.0}, "r²SCAN-D4 against ωB97M-V": {"on_each_member's_sign": {"agree": 3, "disagree": 0}, "on_each_pair's_order": {"agree": 2, "disagree": 0, "too_close_to_tell": 1}, "mean_difference": -4.63, "mean_absolute_difference_as_percent_of_the_mean_size": 3.9, "mean_absolute_difference_in_changes_between_members_as_percent_of_their_mean_size": 6.4}, "LC-ωPBE-D3(BJ) against ωB97M-V": {"on_each_member's_sign": {"agree": 3, "disagree": 0}, "on_each_pair's_order": {"agree": 2, "disagree": 0, "too_close_to_tell": 1}, "mean_difference": 14.8, "mean_absolute_difference_as_percent_of_the_mean_size": 12.6, "mean_absolute_difference_in_changes_between_members_as_percent_of_their_mean_size": 18.6}, "CCSD(T) against ωB97M-V": {"on_each_member's_sign": {"agree": 3, "disagree": 0}, "on_each_pair's_order": {"agree": 2, "disagree": 0, "too_close_to_tell": 1}, "mean_difference": 15.4, "mean_absolute_difference_as_percent_of_the_mean_size": 13.0, "mean_absolute_difference_in_changes_between_members_as_percent_of_their_mean_size": 7.4}, "ωB97M-V in C-PCM against ωB97M-V": {"on_each_member's_sign": {"agree": 3, "disagree": 0}, "on_each_pair's_order": {"agree": 2, "disagree": 0, "too_close_to_tell": 1}, "mean_difference": 6.27, "mean_absolute_difference_as_percent_of_the_mean_size": 5.3, "mean_absolute_difference_in_changes_between_members_as_percent_of_their_mean_size": 41.0}}}, {"quantity": "the free energy of the whole reaction with the neutral reagent, between separate molecules with no explicit water at 25 °C, in kJ/mol", "methods_and_checks": ["Each cluster is a free molecule, whose name gives the bond that breaks after a dash, or as atoms 1 and 2 of its SMILES, and one step's rate isn't a film's etch rate. The functionals' values are def2-TZVPD single points by PySCF 2.15.1, in SMD water unless another continuum is named, on B3LYP-D4's structures, which a learned potential proposed, and with B3LYP-D4's vibrations. Any CCSD(T) is Psi4 1.11's DLPNO, with MP2's correction to the basis limit and ωB97M-V's solvation. The separate reactants are the cluster alone, and the etchant with its waters, each at 1 mol/L but for water, which is pure.", "Against eight measured equilibria, ωB97M-V's net reactions are 28 kJ/mol (109%) too favourable for the four in which HF replaces a borate's OH, and 6 (47%) off on average for the rest."], "members": [{"member": "Si(OH)₃–SiH₃", "ωB97M-V": -129.6, "PBE0-D3(BJ)": -109.9, "r²SCAN-D4": -124.5, "LC-ωPBE-D3(BJ)": -115.9, "CCSD(T)": -125.7, "ωB97M-V in C-PCM": -133.7}, {"member": "Si(SiH₃)(OH)₂–SiH₃", "ωB97M-V": -127.6, "PBE0-D3(BJ)": -106.6, "r²SCAN-D4": -122.2, "LC-ωPBE-D3(BJ)": -113.1, "CCSD(T)": -122.5, "ωB97M-V in C-PCM": -131.7}, {"member": "Si(SiH₃)₂(OH)–SiH₃", "ωB97M-V": -99.7, "PBE0-D3(BJ)": -76.8, "r²SCAN-D4": -91.1, "LC-ωPBE-D3(BJ)": -84.8, "CCSD(T)": -93.1, "ωB97M-V in C-PCM": -104.0}], "agreement": {"margin": 4.0, "all methods": {"on_each_member's_sign": {"agree": 3, "disagree": 0}, "on_each_pair's_order": {"agree": 2, "disagree": 0, "too_close_to_tell": 1}}, "PBE0-D3(BJ) against ωB97M-V": {"on_each_member's_sign": {"agree": 3, "disagree": 0}, "on_each_pair's_order": {"agree": 2, "disagree": 0, "too_close_to_tell": 1}, "mean_difference": 21.2, "mean_absolute_difference_as_percent_of_the_mean_size": 17.8, "mean_absolute_difference_in_changes_between_members_as_percent_of_their_mean_size": 10.7}, "r²SCAN-D4 against ωB97M-V": {"on_each_member's_sign": {"agree": 3, "disagree": 0}, "on_each_pair's_order": {"agree": 2, "disagree": 0, "too_close_to_tell": 1}, "mean_difference": 6.37, "mean_absolute_difference_as_percent_of_the_mean_size": 5.4, "mean_absolute_difference_in_changes_between_members_as_percent_of_their_mean_size": 11.7}, "LC-ωPBE-D3(BJ) against ωB97M-V": {"on_each_member's_sign": {"agree": 3, "disagree": 0}, "on_each_pair's_order": {"agree": 2, "disagree": 0, "too_close_to_tell": 1}, "mean_difference": 14.4, "mean_absolute_difference_as_percent_of_the_mean_size": 12.1, "mean_absolute_difference_in_changes_between_members_as_percent_of_their_mean_size": 4.0}, "CCSD(T) against ωB97M-V": {"on_each_member's_sign": {"agree": 3, "disagree": 0}, "on_each_pair's_order": {"agree": 2, "disagree": 0, "too_close_to_tell": 1}, "mean_difference": 5.2, "mean_absolute_difference_as_percent_of_the_mean_size": 4.4, "mean_absolute_difference_in_changes_between_members_as_percent_of_their_mean_size": 9.0}, "ωB97M-V in C-PCM against ωB97M-V": {"on_each_member's_sign": {"agree": 3, "disagree": 0}, "on_each_pair's_order": {"agree": 2, "disagree": 0, "too_close_to_tell": 1}, "mean_difference": -4.17, "mean_absolute_difference_as_percent_of_the_mean_size": 3.5, "mean_absolute_difference_in_changes_between_members_as_percent_of_their_mean_size": 0.7}}}]}